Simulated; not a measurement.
{"material": "amorphous SiO₂/largely crystalline HfO₂ with an oxide layer of Ti", "family": "dipole layers between amorphous silica and largely crystalline hafnia", "design": {"dopant": "Ti", "codopant": null, "share": 50}, "added_cations_1e14_per_cm2": {"Ti": 7.26}, "method": "Learned potentials made this structure. NEP89 quenched the two films, and PET-MAD relaxed them, and then, with every mass set to 25 u, melted the middle of the stack at 5000 K, held it at 3200 K for 4.5 ps, cooled it to 1400 K in 9 ps and then to 100 K, and relaxed it. r²SCAN at 500 eV (PAW, Γ point, dipole correction) then relaxed it for up to 12 steps, towards 0.12 eV/Å. Atoms tagged 0 stayed where the potentials put them, and those tagged 2 moved as one body. The undoped stacks' and crystalline oxides' values were calculated beforehand in the DFT code, with the same PAW files. A threshold shift is the vacuum step of a blank, which is the same stack with a layer of HfO₂, less this stack's.", "check_against_measurements": "This method missed its check: for six elements, differences between mean shifts were 0.32 V off, where 0.25 was allowed and predicting no change gives 0.44. That supports a large change's direction, and not its size. The other quantities are unchecked. Measured with Ti alone, in other stacks: about +0.25 V for 1 nm of its oxide (Maeng et al., Applied Physics Letters 96, 082905, 2010).", "limits": "There is no silicon channel, gate metal or fixed charge, and the layer was put at the interface by hand. The potentials have no explicit long-range electrostatics. PET-MAD's energies favour large dipoles more than r²SCAN's do, so it probably exaggerates differences between layers. The slab's free faces can set its gap. The melt's height is fixed by an assumed volume for each oxide, which the added thickness mostly repeats.", "note": "This is one small glass. Its step scatters from glass to glass by 0.6 to 1.2 V, depending on the layer, so only the mean of many is a prediction. A state's shares are as the DFT code divides it among the atoms, and another division would give other shares.", "zero_of_the_shifts": "The blank only adds HfO₂ to HfO₂, which should shift nothing, yet its vacuum step lies 0.26 ± 0.05 V from that of the stack with no layer, for an unknown cause. So the zero of these shifts is unsure by about that much, and those from the blank were mostly more negative than the measured ones. This layer's mean shift is negative from the blank and positive from the stack with no layer, so the calculation doesn't show which way it moves a threshold.", "threshold_shift_of_all_cells_V": {"mean": -0.029, "standard_error": 0.062, "cells": 127, "mean_from_the_stack_with_no_layer": 0.234}, "r2SCAN": {"vacuum_step_hafnia_less_silica_eV": -2.018, "slab_gap_eV": 3.187, "highest_filled_state_shares": {"O": 0.94, "Si": 0.01, "Hf": 0.03, "Ti": 0.03}, "lowest_empty_state_shares": {"O": 0.21, "Si": 0.0, "Hf": 0.04, "Ti": 0.75}, "threshold_shift_V": 0.338, "largest_force_left_eV_per_angstrom": 0.118, "dopants": {"Ti": {"effective_coordination_number": 4.25, "oxygen_bond_angstrom": 1.852, "share_of_its_oxygens_on_Si": 0.3, "share_of_its_oxygens_on_Hf": 0.57}}, "Si_O_Si_bridges": 42, "oxygens_on_one_Si": 12, "O_O_bonds": 0}, "structure_from_the_learned_potentials": {"cell_angstrom": [10.5, 10.5, 29.0], "elements": "O O Si O O Si O Si Si O O O Si O O O O O O O O O O Si O O O O O Si Si O Si Si O O O O Si O O O O Si Si O Si Si Si O O Si Si O Si O O O Si O O O Si O Si O O Si O O O Si O O Hf O O O Hf O Hf O O O O O O Hf O O Hf O O O O O Hf O Hf O Hf O Hf O Hf Hf O Hf Hf Hf O Hf O O Hf O O Hf O Hf O Hf O O O O O O O O Hf Hf O Hf O O O O Hf O Hf O O O O Ti O O Ti Ti Ti O O O O O O Ti O O O O O O Ti Ti O Ti", "tags": "101110010000011110111100011001100101111000100010100000101101001000011010121221211211122112111121122211222212222121212122112212211112111222211212111111111111111111111111", "positions_angstrom": [[6.789, 6.816, 11.065], [4.267, 9.809, 8.749], [2.392, 1.757, 11.5], [10.231, 3.826, 13.489], [0.122, 4.723, 11.084], [1.011, 0.326, 6.701], [6.202, 9.382, 6.828], [6.918, 10.417, 11.896], [4.406, 6.244, 7.17], [1.91, 1.123, 5.6], [3.037, 5.492, 7.561], [6.726, 3.792, 5.14], [10.164, 8.204, 6.589], [1.243, 6.576, 9.765], [8.814, 6.285, 18.293], [0.396, 8.644, 12.993], [8.694, 3.006, 11.529], [7.624, 4.59, 7.559], [4.327, 9.257, 15.171], [3.491, 2.857, 11.977], [0.869, 2.325, 11.569], [2.813, 1.202, 10.032], [8.337, 10.475, 7.819], [10.288, 6.881, 9.13], [7.386, 8.302, 8.867], [1.915, 4.012, 9.312], [5.428, 9.853, 12.221], [5.408, 3.419, 7.422], [9.9, 5.67, 8.124], [10.342, 8.204, 14.461], [6.402, 6.026, 12.447], [10.489, 1.35, 7.407], [3.357, 1.663, 6.127], [1.531, 5.136, 10.42], [8.288, 2.269, 6.487], [2.119, 9.239, 10.374], [2.71, 5.306, 11.496], [9.273, 9.327, 14.984], [7.782, 7.884, 10.374], [9.252, 4.658, 5.637], [2.946, 2.609, 7.408], [0.332, 9.541, 5.976], [5.248, 4.945, 12.05], [2.288, 4.052, 7.736], [7.985, 3.82, 6.168], [8.599, 2.178, 9.123], [7.662, 2.542, 10.38], [4.647, 9.438, 7.207], [2.779, 10.255, 9.286], [0.233, 6.815, 5.954], [1.908, 10.267, 7.926], [6.268, 4.406, 8.412], [8.918, 1.454, 7.725], [4.84, 5.424, 5.804], [8.631, 0.276, 14.535], [10.433, 8.205, 8.203], [3.494, 4.615, 13.941], [6.61, 3.693, 9.836], [7.622, 9.087, 7.482], [9.234, 7.176, 10.304], [4.16, 0.255, 6.354], [5.475, 5.844, 8.379], [10.212, 3.407, 11.936], [4.175, 7.852, 6.96], [10.364, 5.351, 6.592], [8.543, 8.26, 6.429], [1.026, 4.237, 6.735], [3.759, 4.426, 12.351], [2.349, 0.471, 12.506], [4.233, 2.712, 5.21], [6.856, 1.258, 10.972], [5.255, 3.833, 5.826], [10.391, 1.0, 16.542], [6.681, 0.776, 23.799], [4.48, 4.264, 18.487], [6.684, 4.275, 23.809], [1.43, 0.774, 23.8], [8.13, 7.834, 20.127], [2.726, 9.516, 23.431], [3.194, 8.173, 12.875], [7.116, 2.553, 19.74], [9.452, 2.523, 22.04], [5.578, 0.777, 20.2], [8.393, 2.572, 17.969], [2.935, 4.2, 19.977], [9.123, 7.775, 23.852], [6.73, 6.022, 21.848], [4.337, 0.788, 18.598], [5.652, 4.176, 20.211], [6.726, 9.525, 21.842], [2.002, 6.024, 19.893], [0.306, 0.751, 20.126], [6.098, 5.422, 18.025], [5.614, 7.689, 20.02], [6.73, 2.532, 21.846], [5.245, 2.716, 15.665], [9.772, 4.333, 18.351], [1.478, 6.02, 21.848], [2.728, 2.519, 23.433], [6.682, 7.777, 23.801], [6.921, 9.509, 19.699], [8.092, 0.792, 19.852], [7.978, 9.522, 23.426], [4.198, 9.518, 22.04], [0.064, 0.773, 22.326], [7.979, 2.521, 23.43], [3.185, 4.681, 16.673], [7.978, 6.022, 23.433], [2.727, 6.017, 23.435], [0.063, 7.772, 22.327], [3.872, 7.769, 23.858], [1.621, 5.974, 16.388], [3.876, 4.268, 23.86], [8.36, 9.418, 18.224], [5.312, 7.77, 22.33], [0.338, 7.776, 20.206], [4.201, 6.02, 22.047], [9.621, 0.739, 18.363], [1.43, 7.769, 23.803], [0.067, 4.273, 22.33], [2.978, 9.814, 17.842], [1.594, 9.601, 19.704], [9.123, 0.77, 23.851], [9.45, 9.524, 22.034], [9.869, 1.151, 13.951], [3.871, 0.764, 23.853], [1.481, 2.529, 21.846], [5.429, 9.486, 18.28], [0.409, 4.441, 20.133], [0.392, 2.623, 18.373], [9.021, 4.939, 14.543], [5.317, 4.272, 22.334], [2.899, 8.056, 19.895], [1.807, 2.54, 19.73], [3.194, 7.427, 16.928], [4.203, 2.522, 22.046], [1.476, 9.52, 21.844], [9.126, 4.271, 23.853], [5.312, 0.77, 22.328], [0.951, 6.106, 18.196], [7.076, 5.971, 19.634], [1.434, 4.272, 23.808], [8.243, 4.275, 19.82], [9.451, 6.022, 22.044], [7.743, 0.974, 15.737], [4.181, 7.94, 18.593], [0.265, 9.382, 18.254], [2.19, 2.435, 15.141], [7.001, 2.5, 16.412], [0.822, 1.205, 15.084], [3.622, 3.453, 15.344], [5.843, 2.363, 18.137], [5.796, 7.18, 13.453], [2.872, 0.728, 19.992], [10.438, 4.821, 16.272], [3.293, 2.47, 18.193], [7.823, 9.268, 11.203], [9.451, 7.946, 18.838], [7.78, 3.907, 15.736], [1.737, 10.16, 15.064], [1.15, 7.782, 15.471], [7.551, 0.159, 13.349], [3.81, 6.121, 18.906], [7.612, 5.291, 13.178], [2.773, 9.071, 16.076], [1.916, 9.232, 12.182], [9.578, 6.808, 14.428], [4.804, 8.673, 13.477]]}, "structure_after_r2SCAN": {"cell_angstrom": [10.5, 10.5, 29.0], "elements": "O O Si O O Si O Si Si O O O Si O O O O O O O O O O Si O O O O O Si Si O Si Si O O O O Si O O O O Si Si O Si Si Si O O Si Si O Si O O O Si O O O Si O Si O O Si O O O Si O O Hf O O O Hf O Hf O O O O O O Hf O O Hf O O O O O Hf O Hf O Hf O Hf O Hf Hf O Hf Hf Hf O Hf O O Hf O O Hf O Hf O Hf O O O O O O O O Hf Hf O Hf O O O O Hf O Hf O O O O Ti O O Ti Ti Ti O O O O O O Ti O O O O O O Ti Ti O Ti", "tags": "101110010000011110111100011001100101111000100010100000101101001000011010121221211211122112111121122211222212222121212122112212211112111222211212111111111111111111111111", "positions_angstrom": [[6.789, 6.857, 11.066], [4.267, 9.809, 8.749], [2.411, 1.794, 11.478], [10.256, 3.916, 13.473], [0.126, 4.751, 11.052], [1.011, 0.326, 6.701], [6.202, 9.382, 6.828], [6.952, 10.442, 11.908], [4.406, 6.244, 7.17], [1.91, 1.123, 5.6], [3.037, 5.492, 7.561], [6.726, 3.792, 5.14], [10.164, 8.204, 6.589], [1.254, 6.593, 9.747], [8.909, 6.464, 18.309], [0.396, 8.741, 13.003], [8.717, 3.026, 11.526], [7.624, 4.59, 7.559], [4.354, 9.327, 15.17], [3.516, 2.895, 11.941], [0.891, 2.367, 11.572], [2.814, 1.226, 10.01], [8.337, 10.475, 7.819], [10.288, 6.881, 9.13], [7.386, 8.302, 8.867], [1.934, 4.017, 9.317], [5.459, 9.887, 12.241], [5.408, 3.419, 7.422], [9.9, 5.67, 8.124], [10.358, 8.313, 14.476], [6.402, 6.068, 12.438], [10.489, 1.35, 7.407], [3.357, 1.663, 6.127], [1.545, 5.156, 10.402], [8.288, 2.269, 6.487], [2.126, 9.264, 10.375], [2.71, 5.336, 11.492], [9.327, 9.454, 15.033], [7.796, 7.909, 10.373], [9.252, 4.658, 5.637], [2.946, 2.609, 7.408], [0.332, 9.541, 5.976], [5.268, 4.971, 12.026], [2.288, 4.052, 7.736], [7.985, 3.82, 6.168], [8.599, 2.178, 9.123], [7.677, 2.559, 10.382], [4.647, 9.438, 7.207], [2.784, 10.271, 9.278], [0.233, 6.815, 5.954], [1.908, 10.267, 7.926], [6.268, 4.406, 8.412], [8.918, 1.454, 7.725], [4.84, 5.424, 5.804], [8.674, 0.379, 14.534], [10.433, 8.205, 8.203], [3.528, 4.669, 13.916], [6.621, 3.701, 9.837], [7.622, 9.087, 7.482], [9.242, 7.188, 10.309], [4.16, 0.255, 6.354], [5.475, 5.844, 8.379], [10.226, 3.451, 11.925], [4.175, 7.852, 6.96], [10.364, 5.351, 6.592], [8.543, 8.26, 6.429], [1.026, 4.237, 6.735], [3.775, 4.46, 12.324], [2.389, 0.518, 12.501], [4.233, 2.712, 5.21], [6.878, 1.281, 10.989], [5.255, 3.833, 5.826], [10.431, 1.168, 16.531], [6.794, 0.947, 23.792], [4.57, 4.436, 18.474], [6.797, 4.446, 23.802], [1.542, 0.945, 23.793], [8.218, 8.019, 20.139], [2.838, 9.687, 23.424], [3.2, 8.221, 12.88], [7.21, 2.726, 19.735], [9.564, 2.695, 22.033], [5.673, 0.95, 20.186], [8.471, 2.728, 17.96], [3.047, 4.366, 19.978], [9.235, 7.947, 23.845], [6.842, 6.193, 21.841], [4.411, 0.952, 18.592], [5.762, 4.355, 20.199], [6.838, 9.697, 21.835], [2.1, 6.179, 19.885], [0.412, 0.925, 20.12], [6.204, 5.582, 18.015], [5.709, 7.852, 20.019], [6.843, 2.703, 21.839], [5.294, 2.809, 15.689], [9.872, 4.501, 18.345], [1.59, 6.191, 21.841], [2.84, 2.691, 23.426], [6.794, 7.948, 23.794], [7.0, 9.687, 19.692], [8.19, 0.965, 19.862], [8.09, 9.693, 23.419], [4.31, 9.689, 22.033], [0.176, 0.945, 22.319], [8.091, 2.693, 23.423], [3.283, 4.826, 16.659], [8.091, 6.194, 23.426], [2.839, 6.188, 23.428], [0.176, 7.944, 22.32], [3.984, 7.941, 23.851], [1.683, 6.086, 16.369], [3.988, 4.439, 23.853], [8.42, 9.596, 18.221], [5.425, 7.941, 22.323], [0.439, 7.939, 20.184], [4.313, 6.191, 22.04], [9.698, 0.914, 18.374], [1.542, 7.94, 23.796], [0.179, 4.444, 22.323], [3.041, 9.982, 17.825], [1.685, 9.772, 19.693], [9.235, 0.941, 23.844], [9.562, 9.695, 22.027], [9.9, 1.254, 13.933], [3.983, 0.936, 23.846], [1.593, 2.701, 21.84], [5.5, 9.643, 18.284], [0.522, 4.592, 20.14], [0.474, 2.786, 18.374], [9.056, 5.049, 14.516], [5.43, 4.443, 22.327], [2.988, 8.221, 19.884], [1.9, 2.714, 19.724], [3.206, 7.568, 16.958], [4.315, 2.693, 22.039], [1.589, 9.692, 21.837], [9.238, 4.442, 23.847], [5.424, 0.941, 22.321], [1.056, 6.162, 18.187], [7.172, 6.133, 19.624], [1.546, 4.444, 23.801], [8.352, 4.439, 19.807], [9.563, 6.194, 22.037], [7.797, 1.112, 15.722], [4.262, 8.09, 18.586], [0.333, 9.565, 18.256], [2.243, 2.55, 15.177], [7.067, 2.637, 16.422], [0.856, 1.332, 15.07], [3.683, 3.559, 15.355], [5.927, 2.525, 18.142], [5.776, 7.2, 13.457], [2.968, 0.89, 19.991], [10.489, 4.959, 16.249], [3.373, 2.639, 18.2], [7.846, 9.296, 11.199], [9.52, 8.133, 18.849], [7.82, 4.047, 15.734], [1.758, 10.281, 15.064], [1.168, 7.888, 15.471], [7.603, 0.19, 13.353], [3.915, 6.283, 18.909], [7.631, 5.344, 13.161], [2.8, 9.196, 16.077], [1.929, 9.287, 12.178], [9.559, 6.934, 14.44], [4.809, 8.716, 13.481]]}, "run_times": ["melt and quench of 2 cells with the learned potential PET-MAD, 64 runs (168 atoms): 2,288 to 5,323 s each on 4 vCPUs (AMD EPYC, Intel Xeon).", "r²SCAN relaxation, 128 runs (168 atoms): 71 to 881 s each on 16 vCPUs (AMD EPYC, Intel Xeon).", "HSE06 single point, 4 runs (168 atoms): 429 to 846 s each on 16 vCPUs (AMD EPYC, Intel Xeon)."]}